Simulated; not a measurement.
{"formula": "Ba3NF3", "space_group": "P2_1/m", "property": "Seebeck coefficient against doping and temperature", "of": {"carriers": "electrons"}, "method": {"name": "Boltzmann equation at a constant relaxation time, on HSE06's bands with spin–orbit coupling, as our own script fitted them to its levels and r²SCAN's", "program": "The DFT code and BoltzTraP2 26.3.1", "known_error": "In our only tests with gaps over 1 eV in r²SCAN, on three oxides and TiCoSb, whose gaps reach 2.2 eV, it fell short of all 14 measured coefficients, typically by a third. Our checks add no k-points between the lines that a note describes, so a value can occasionally be off by several times what they show, above all where many bands cross near an edge, as in a supercell."}, "notes": ["Each mass is that of one parabolic band with as many electrons and the same conductivity or Seebeck coefficient.", "While one sign of carrier conducts, the coefficient depends on how the relaxation time changes with energy, and not on its length. The second set of values has scattering in proportion to the density of states, which in doped crystals missed measurements by more, nearly always falling short, and sometimes had the wrong sign.", "The highest power factor is sought among the dopings of 10¹⁷ to 10²¹ per cm³ that give the coefficient the carriers' own sign, and leave the Fermi level within 0.5 eV of the gap.", "Doping only moves the Fermi level in the static crystal's bands, which is crude at 10²¹ per cm³. Phonon drag and polarons are left out, and whether the crystal can be so doped or so heated isn't calculated.", "The remaining notes are on the crystal's structure and ground state.", "The gap in r²SCAN is typically 20 to 30% too narrow, by our tests."], "caution": "Some of these results are doubtful; see the notes after them.", "values": {"net_doping_per_cm3": [1e+18, 1e+19, 1e+20, 1e+21], "seebeck_coefficient_microvolt_per_K": {"300 K": [-510, -312, -122, -27], "600 K": [-582, -384, -190, -59], "900 K": [-630, -432, -237, -89]}, "seebeck_coefficient_with_scattering_by_density_of_states_microvolt_per_K": {"300 K": [-496, -298, -106, 7], "600 K": [-557, -358, -163, 2], "900 K": [-592, -394, -197, -15]}, "seebeck_coefficient_by_axis_microvolt_per_K": {"best conducting": {"300 K": [-508, -310, -120, -28], "600 K": [-578, -380, -186, -61], "900 K": [-626, -428, -234, -93]}, "second": {"300 K": [-508, -310, -120, -23], "600 K": [-577, -379, -185, -51], "900 K": [-622, -424, -230, -79]}, "third": {"300 K": [-594, -402, -243, -32], "600 K": [-695, -496, -286, -71], "900 K": [-716, -516, -311, -106]}}, "conductivity_over_relaxation_time_1e18_per_ohm_m_s": {"300 K": [0.041, 0.41, 4.1, 37], "600 K": [0.041, 0.41, 4.1, 34], "900 K": [0.039, 0.39, 3.9, 32]}, "conductivity_over_relaxation_time_by_axis_1e18_per_ohm_m_s": {"best conducting": {"300 K": [0.067, 0.67, 6.7, 55], "600 K": [0.065, 0.65, 6.4, 52], "900 K": [0.062, 0.62, 6.0, 48]}, "second": {"300 K": [0.054, 0.54, 5.4, 42], "600 K": [0.053, 0.52, 5.2, 39], "900 K": [0.049, 0.49, 4.8, 36]}, "third": {"300 K": [0.0018, 0.018, 0.27, 13], "600 K": [0.0043, 0.044, 0.57, 12], "900 K": [0.0067, 0.068, 0.76, 11]}}, "fermi_level_above_the_conduction_band_bottom_eV": {"300 K": [-0.1, -0.03, 0.05, 0.36], "600 K": [-0.23, -0.11, 0.03, 0.33], "900 K": [-0.39, -0.21, -0.02, 0.3]}, "conductivity_mass_in_electron_masses": {"300 K": [0.69, 0.69, 0.68, 0.77], "600 K": [0.69, 0.69, 0.69, 0.82], "900 K": [0.72, 0.72, 0.73, 0.89]}, "seebeck_mass_in_electron_masses": {"300 K": [1.1, 1.1, 1.0, 0.88], "600 K": [0.99, 0.99, 0.95, 1.0], "900 K": [0.96, 0.96, 0.95, 1.0]}, "highest_power_factor_over_relaxation_time_1e10_W_per_m_K2_s": {"300 K": 6.5, "600 K": 15, "900 K": 27}, "doping_at_that_power_factor_per_cm3": {"300 K": 6e+19, "600 K": 2e+20, "900 K": 4e+20}, "seebeck_coefficient_at_that_power_factor_microvolt_per_K": {"300 K": -158, "600 K": -152, "900 K": -142}, "gap_of_these_bands_eV": 2.27}, "structure": {"cell": {"a": 7.602, "b": 4.052, "c": 10.602, "beta": 102.14}, "sites": [["Ba", "2e", 0.0831, 0.25, 0.3677], ["Ba", "2e", 0.2247, 0.25, 0.9244], ["Ba", "2e", 0.5933, 0.25, 0.3453], ["N", "2e", 0.1675, 0.25, 0.657], ["F", "2e", 0.0103, 0.25, 0.108], ["F", "2e", 0.5544, 0.25, 0.0977], ["F", "2e", 0.6478, 0.25, 0.6053]], "relaxed_in": "r²SCAN", "starting_structure": "a calculated one from the Alexandria database"}, "ground_state": {"method": "r²SCAN", "program": "dft", "energy_above_hull_meV_per_atom": 41, "magnetic_order": "none"}, "notes_on_the_results": {"notes": ["The bands are r²SCAN's, corrected by a fit to HSE06's own levels at 38 k-points. Near the edges the fit misses a point that is left out of it by about 3 meV, on average.", "The bands have a gap of 2.27 eV, against a gap of 1.55 eV in r²SCAN with spin–orbit coupling.", "Within 0.3 eV of their bottom, the conduction bands have minima at the zone-boundary point k = (0, 0, 0.5) (one valley) and at Γ (one valley, 0.08 eV higher). Here k is in the reciprocal axes of the conventional cell. Valleys with a barrier of under 15 meV between them count as one. Where two bands cross, the interpolation can make the crossing look like a valley.", "The sums count the calculated bands' states within 1.2 eV of the band edges, with BoltzTraP2's limit on the Fermi function's argument (fd._FD_XMAX) set to 60. For the second set, our script finds the mean squared velocity at each energy in bins of 0.005 meV, on up to eight randomly shifted k-meshes.", "BoltzTraP2 interpolated the bands from 471 k-points that symmetry leaves distinct, and misses further points near the edges by about 1 meV. The crystal's lattice planes lie up to 10.4 Å apart, so each k-point near a band edge was put on a line of 12 across the zone, at right angles to those planes. As a check, the sums were repeated with lines of half as many, and with a Fourier series that is smoother from one line to the next, each time with other random shifts. That changes the given tables of Seebeck coefficients and conductivities by 3% or less, with a coefficient's size taken as at least 86 μV/K and at most 500.", "The values without an axis are for grains of all orientations side by side. In so low a symmetry the axes are the conductivity's principal ones, which are found anew at each doping and temperature. It can conduct under 5% as well along the third as it does at best, so the coefficient there is of little use."]}, "run_times": {"this_property": ["r²SCAN+SOC single point with band energies, 7 runs (14 atoms, 30 k-points): from 6 s (bands at 5 k-points) to 67 s (bands at 100 k-points) on 16 vCPUs, summing to 4.1 min.", "Gaussian-process model of a hybrid's correction to the bands, 3 runs: 2 to 3 s each on 4 vCPUs (AMD EPYC), summing to 7 s.", "HSE06+SOC single point with band energies, 2 runs (14 atoms, 12 k-points, light settings): 70 s (bands at 14 k-points) and 3.2 min (bands at 18 k-points) on 16 vCPUs.", "r²SCAN+SOC single point with band energies, 2 runs (14 atoms, 30 k-points, bands at 108 k-points): 80 to 86 s each on 16 vCPUs (Intel Xeon).", "BoltzTraP2, band interpolation and Boltzmann transport, 3 runs (14 atoms, 10 bands): from 16 s (306 irreducible k-points) to 23 s (471 irreducible k-points) on 4 vCPUs (AMD EPYC), summing to 55 s.", "BoltzTraP2, band interpolation and search for valleys (14 atoms, 10 bands, 261 irreducible k-points): 3 s on 4 vCPUs (AMD EPYC).", "Together these used 3.1 vCPU-hours."]}}